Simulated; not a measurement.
{"property": "formation energy and charge levels of a defect in a 2D semiconductor or insulator", "host": "monolayer PtSe₂ (1T)", "formula": "PtSe2", "defect": "Re on a site of Pt beside a vacancy on a site of Se", "symbol": "Re_Pt–v_Se", "series": ["Atoms on a site of Pt, beside a vacancy on a site of Se, in monolayer PtSe₂, with what is put in changing", "Monolayers with Re on the site of a cation beside a vacancy on the site of an anion, with the host changing"], "method": "Plane-wave PAW DFT in our DFT code, on a free-standing monolayer that repeats only in its plane, with no symmetry and no vibrations. r²SCAN+rVV10 made 91 rough relaxations in a cell of 36 sites at one k-point, from different sites, remade bonds, random moves and net spins, and from the lowest neutral shapes among 120 relaxations in a learned potential. The search had no starts from the learned potential PET-MAD. In 3,051 other cases its starts gave a neutral form over 0.1 eV (4% of a typical gap) below the other first starts' in 1.0%, and such a form of another defect in 2.4%. That test covered only neutral states. r²SCAN+rVV10 relaxed the lowest few at each charge in the main cell of 75 sites at Γ, and HSE06, which has no dispersion here, relaxed the lowest few of those, and each charge's shape at the next. r²SCAN+rVV10 also tried HSE06's lowest. rev-vdW-DF2 relaxed only r²SCAN+rVV10's lowest, or failing that HSE06's. Each of these three functionals has its own lattice, which is held. Forces were brought under 0.025 eV/Å. The charges from −2 to +2 were tried. The screened hybrid is a single point on HSE06's structure. It is r²SCAN with a share of exact exchange that follows the sheet's calculated screening, from 6% at short range to 100% at long range. Spin–orbit coupling is only in the values that name it, which are single points with any moment along the normal. Each listed charge's lowest state in the main cell was tested by our DFT code's search for lower electronic states. A charged cell is corrected to a lone defect by our own form of the dielectric-slab correction (after Komsa and others, Phys. Rev. X 4, 031044), with r²SCAN+rVV10's static polarisabilities and the far atoms' potentials. The large cell has 192 sites.", "lab_check_and_known_error": "This kind missed its lab check for levels, sites and ionisation energies, and passed it for the type of doping. The levels were measured by tunnelling in Mo and W dichalcogenides on substrates, while these sheets are free, and are themselves uncertain by 0.1 to 0.35 eV. With spin–orbit shifts added, HSE06's one-electron levels missed 21 measured depths by 0.30 eV on average (14% of the gap, against a mark of 10%), mostly by being shallower, and ordered 87% of clearly different pairs rightly. Its charge transition levels missed 12 by 0.29 eV (15%), the screened hybrid's by 0.27 (14%), and both ordered only 55% rightly. HSE06 had the measured type of doping in 24 of 26 cases, and the site, shape or spin in 10 of 14, some of them measured on thicker crystals, and two hosts' ionisation energies missed by 3% on average. Before doubtful measurements were set aside those were 25 of 29, 10 of 15 and, for three hosts, 6%. No formation energy was checked against a measurement. In r²SCAN+rVV10, and mostly in Mo and W dichalcogenides, a cell about twice as large moved formation energies and levels by 0.02 eV on average (under 1% of the mean energy or gap), though a shallow carrier's can move by 0.2. In that functional VASP repeated 49 formation energies to 0.02 eV on average (0.7% of their mean size), and 99 levels to under 0.01 eV (0.3% of the gap). In 59 cases from across this kind, a search with three times the starts found an HSE06 state that was over 0.1 eV lower (4% of a typical gap) at 10 of 195 charges, by up to 0.85 eV, though at none in a Mo or W dichalcogenide.", "definitions": "A defect counts as named while its guests stay near their sites and no other atom leaves its own by most of a bond. Other defects of the same atoms, such as swaps, weren't searched in full. Charge transition levels are thermodynamic, between the lowest shapes and spins found at each charge, and include the weakly screened energy of charging a sheet in vacuum. Of the band gaps, only the screened hybrid's and G₀W₀'s have that energy too, so a level just beyond another method's edge (a negative depth) can be inside a free sheet's gap. The screened hybrid's depths can be a few tenths of an eV too large, as its gap is mostly wider than G₀W₀'s and lacks spin–orbit coupling. A substrate or a dielectric would narrow the gap, and make donors and acceptors shallower. A carrier spreads over the cell if its mean weight on the outer half of the atoms is over 60% of that on all. A charge that is only such a carrier isn't counted, and a method that doesn't hold a charge has no value for its levels. A defect that is positive at mid-gap acts as a donor, and one that is negative as an acceptor, while a neutral one may still be a deep trap. There two charges are given where a level lies within 0.1 eV, and a neutral defect's spread carrier counts as given up. The screening length is 2π times the in-plane polarisability. One-electron levels are Kohn–Sham eigenvalues above that method's valence band, aligned by the far atoms with no charge correction. They're among the ten bands on either side of the last filled one, less those that spread over the cell. Without spin or spin–orbit coupling each holds two electrons. HSE06's solid reservoirs have r²SCAN+rVV10's cells, which are scaled to its own minimum unless they hold layers, chains or molecules. In a limit that is rich in one of the host's elements, the monolayer sets the other's, and no further compound is considered. A method in which the monolayer is unstable against its elements has no such limits. Heights count from the bent sheet, and nearest atoms are in Å from the defect's middle, with z along the normal. Moments are Hirshfeld's. A small v is a vacancy.", "notes": ["HSE06 suits metals poorly, so its formation energies that rest on metallic Pt are less sure, though the levels don't rest on that. In HSE06, r²SCAN+rVV10 and rev-vdW-DF2 that metal has a cohesion of about 4.9, 6.1 and 5.9 eV an atom.", "HSE06 suits metals poorly, so its formation energies that rest on metallic Re are less sure, though the levels don't rest on that. In HSE06, r²SCAN+rVV10 and rev-vdW-DF2 that metal has a cohesion of about 6.8, 8.0 and 8.1 eV an atom.", "Re_Pt–v_Se(+2) fits the model of its charge poorly, so its correction is less sure.", "Re_Pt–v_Se(+1) is counted, in r²SCAN+rVV10 and the runs that start from it, with a net spin of 0 μB and another shape. There: One Re lies 0.36 Å along the normal and 0.60 Å sideways from a site of Pt, with 5 Se at 2.33 and 2.47 (×4) Å and 2 Pt at 3.14 Å. A site of Se is empty, and around it Pt–Pt is 3.49 Å, against 3.68 Å in the perfect sheet. The two sites are 2.51 Å apart.", "In HSE06 the level to the charge -2 lies well inside the conduction band, and isn't listed.", "In the screened hybrid the charge +2 is stable over less than 0.15 eV, which is within the method's error."], "host_values": {"lattice_constants_Å": {"HSE06": [3.692], "r²SCAN+rVV10": [3.684], "rev-vdW-DF2": [3.719]}, "bonds_in_HSE06_Å": {"Pt–Se": [2.5]}, "band_gap_eV": {"HSE06": 1.98, "screened hybrid": 2.47, "r²SCAN+rVV10": 1.57, "rev-vdW-DF2": 1.3, "r²SCAN+rVV10 with spin–orbit coupling": 1.4, "G₀W₀ from r²SCAN, on HSE06's structure": 2.35}, "valence_band_from_the_vacuum_eV": {"HSE06": -6.13, "screened hybrid": -6.44, "r²SCAN+rVV10": -5.95, "rev-vdW-DF2": -5.86, "r²SCAN+rVV10 with spin–orbit coupling": -5.75}, "static_screening_length_in_r²SCAN+rVV10_Å": 45.9, "formation_energy_eV_per_formula_unit": {"HSE06": -1.55, "r²SCAN+rVV10": -1.06, "rev-vdW-DF2": -0.88}}, "formation_energy_when_neutral_eV": {"caution": "Some of these results are doubtful; see the notes after them.", "from hcp Re, fcc Pt and solid Se (P3_121)": {"HSE06": 3.54, "r²SCAN+rVV10": 3.53, "rev-vdW-DF2": 3.62, "r²SCAN+rVV10 in the large cell": 3.63}, "on the two limits": "They are lower bounds, since a guest's own compounds with the host's elements may form first, which can raise them by several eV.", "Pt-rich, with Re from hcp Re": {"HSE06": 2.76, "r²SCAN+rVV10": 3.0, "rev-vdW-DF2": 3.18}, "Se-rich, with Re from hcp Re": {"HSE06": 1.99, "r²SCAN+rVV10": 2.46, "rev-vdW-DF2": 2.74}, "notes_on_the_results": {"caution": ["The defect overlaps its images, so this value depends on the cell's size. In r²SCAN+rVV10 it moves by +0.16 eV from Γ to the zone's boundary."]}}, "energy_to_part_it_into_its_two_neutral_defects_eV": {"HSE06": -0.11, "r²SCAN+rVV10": -0.11, "rev-vdW-DF2": -0.06}, "charge_with_the_Fermi_level_at_mid_gap": {"HSE06": "0", "screened hybrid": "0", "r²SCAN+rVV10": "0", "rev-vdW-DF2": "+1 or 0"}, "charges_stable_within_the_gap": {"HSE06": [1, 0, -1], "screened hybrid": [2, 1, 0, -1]}, "charge_transition_levels": [{"transition": "(+2/+1)", "caution": "Some of these results are doubtful; see the notes after them.", "from_the_vacuum_eV": {"HSE06": -6.41, "screened hybrid": -6.41, "r²SCAN+rVV10": -6.33, "rev-vdW-DF2": -6.35, "r²SCAN+rVV10 with spin–orbit coupling": -6.32, "r²SCAN+rVV10 in the large cell": -6.32}, "above_the_valence_band_eV": {"HSE06": -0.27, "screened hybrid": 0.03, "r²SCAN+rVV10": -0.38, "rev-vdW-DF2": -0.48, "r²SCAN+rVV10 with spin–orbit coupling": -0.57, "r²SCAN+rVV10 in the large cell": -0.37}, "below_the_conduction_band_eV": {"HSE06": 2.25, "screened hybrid": 2.44, "r²SCAN+rVV10": 1.95, "rev-vdW-DF2": 1.79, "r²SCAN+rVV10 with spin–orbit coupling": 1.96, "r²SCAN+rVV10 in the large cell": 1.94}, "notes_on_the_results": {"caution": ["At the charge +1, r²SCAN+rVV10 has another shape or spin than HSE06, and rev-vdW-DF2 starts from that."]}}, {"transition": "(+1/0)", "caution": "Some of these results are doubtful; see the notes after them.", "from_the_vacuum_eV": {"HSE06": -5.67, "screened hybrid": -5.7, "r²SCAN+rVV10": -5.69, "rev-vdW-DF2": -5.31, "r²SCAN+rVV10 with spin–orbit coupling": -5.69, "r²SCAN+rVV10 in the large cell": -5.75}, "above_the_valence_band_eV": {"HSE06": 0.46, "screened hybrid": 0.74, "r²SCAN+rVV10": 0.26, "rev-vdW-DF2": 0.55, "r²SCAN+rVV10 with spin–orbit coupling": 0.06, "r²SCAN+rVV10 in the large cell": 0.2}, "below_the_conduction_band_eV": {"HSE06": 1.52, "screened hybrid": 1.73, "r²SCAN+rVV10": 1.31, "rev-vdW-DF2": 0.75, "r²SCAN+rVV10 with spin–orbit coupling": 1.33, "r²SCAN+rVV10 in the large cell": 1.37}, "notes_on_the_results": {"caution": ["At the charge +1, r²SCAN+rVV10 has another shape or spin than HSE06, and rev-vdW-DF2 starts from that."]}}, {"transition": "(0/-1)", "from_the_vacuum_eV": {"HSE06": -4.57, "screened hybrid": -4.58, "r²SCAN+rVV10": -4.56, "rev-vdW-DF2": -4.66, "r²SCAN+rVV10 with spin–orbit coupling": -4.55, "r²SCAN+rVV10 in the large cell": -4.58}, "above_the_valence_band_eV": {"HSE06": 1.56, "screened hybrid": 1.86, "r²SCAN+rVV10": 1.39, "rev-vdW-DF2": 1.21, "r²SCAN+rVV10 with spin–orbit coupling": 1.2, "r²SCAN+rVV10 in the large cell": 1.37}, "below_the_conduction_band_eV": {"HSE06": 0.42, "screened hybrid": 0.61, "r²SCAN+rVV10": 0.18, "rev-vdW-DF2": 0.1, "r²SCAN+rVV10 with spin–orbit coupling": 0.2, "r²SCAN+rVV10 in the large cell": 0.2}}], "agreement_of_the_methods": "HSE06, r²SCAN+rVV10 and rev-vdW-DF2 agree on the sign of the formation energy from the elements, and span 0.09 eV, or 2% of the largest. HSE06, screened hybrid, r²SCAN+rVV10 and rev-vdW-DF2 agree on its charge at mid-gap, though a level lies close to there. From the vacuum, the 4 functionals' (+2/+1) levels span 0.08 eV, or 4% of HSE06's gap. From the vacuum, the 4 functionals' (+1/0) levels span 0.39 eV, or 20% of HSE06's gap. From the vacuum, the 4 functionals' (0/-1) levels span 0.10 eV, or 5% of HSE06's gap.", "states": [{"charge": 2, "method": "HSE06", "net_spin_μB": 1, "structure": "One Re lies 0.38 Å along the normal and 0.63 Å sideways from a site of Pt, with 5 Se at 2.31 and 2.46 (×4) Å and 2 Pt at 3.14 Å. A site of Se is empty, and around it Pt–Pt is 3.56 Å, against 3.69 Å in the perfect sheet. The two sites are 2.50 Å apart.", "largest_moments_μB": ["Se 0.19", "Se 0.18", "Pt 0.16", "Pt 0.16"], "Bader_charges_e": ["Re +0.89"], "one_electron_levels_in_the_gap_eV": {"HSE06": ["0.03: up, filled, 51% on Se, 33% on Re, 16% on Pt", "0.39: up, filled, 65% on Se, 33% on Pt", "1.21: up, empty, 58% on Se, 42% on Pt", "1.26: up, empty, 55% on Se, 22% on Pt, 22% on Re", "1.66: up, empty, 55% on Se, 28% on Pt, 17% on Re", "1.89: up, empty, 54% on Se, 29% on Pt, 17% on Re", "0.05: down, filled, 50% on Se, 34% on Re, 15% on Pt", "1.05: down, empty, 62% on Se, 32% on Pt, 6% on Re", "1.32: down, empty, 53% on Se, 27% on Pt, 20% on Re", "1.61: down, empty, 58% on Se, 31% on Pt, 11% on Re", "1.79: down, empty, 55% on Se, 38% on Pt, 7% on Re", "1.93: down, empty, 56% on Se, 31% on Pt, 13% on Re"], "r²SCAN+rVV10 with spin–orbit coupling": ["0.06: filled", "0.11: filled", "0.16: filled", "0.43: empty", "0.67: empty", "0.72: empty", "0.76: empty", "0.93: empty", "0.99: empty", "1.12: empty", "1.24 (×2): empty", "1.37 (×2): empty"]}, "charge_correction_eV": 2.91, "nearest_atoms": ["Re 0.00 -1.38 -0.45", "Se 1.72 0.21 -1.21", "Se 0.00 -3.22 -1.85", "Se -1.72 0.21 -1.22", "Se 1.74 -1.83 1.24", "Se -1.74 -1.83 1.24", "Pt 1.78 2.45 -0.05", "Pt -1.78 2.45 -0.05", "Pt 1.81 -3.93 -0.15", "Pt -1.81 -3.93 -0.15", "Se 0.00 3.52 -1.35", "Se 3.59 1.39 1.31", "Se -3.59 1.39 1.31", "Se -1.82 4.52 1.26", "Se 1.82 4.52 1.26", "Pt 3.65 -0.75 0.02", "Pt -3.65 -0.76 0.02"], "next_states_found": [{"higher_by_eV": {"HSE06": 0.21}, "net_spin_μB": 3, "structure": "One Re lies 0.14 Å along the normal and 0.22 Å sideways from a site of Pt, with 5 Se at 2.41 and 2.52 (×4) Å. A site of Se is empty, and around it Pt–Pt is 3.71 Å, against 3.69 Å in the perfect sheet. The two sites are 2.50 Å apart."}, {"higher_by_eV": {"HSE06": 0.22}, "net_spin_μB": 3, "structure": "One Re lies 0.22 Å along the normal and 0.58 Å sideways from a site of Pt, with 5 Se at 2.34, 2.48 (×2) and 2.51 (×2) Å and 2 Pt at 3.16 Å. A site of Se is empty, and around it Pt–Pt is 3.57 Å, against 3.69 Å in the perfect sheet. The two sites are 2.50 Å apart."}]}, {"charge": 1, "method": "HSE06", "net_spin_μB": 4, "structure": "One Re lies 0.15 Å along the normal and 0.16 Å sideways from a site of Pt, with 5 Se at 2.42, 2.51 (×2) and 2.54 (×2) Å. A site of Se is empty, and around it Pt–Pt is 3.62 Å, against 3.69 Å in the perfect sheet. The two sites are 2.50 Å apart.", "largest_moments_μB": ["Re 2.29", "Se 0.17", "Se 0.16", "Pt 0.16", "Pt 0.16", "Se 0.07", "Se 0.07"], "Bader_charges_e": ["Re +1.01"], "one_electron_levels_in_the_gap_eV": {"HSE06": ["0.06: up, filled, 74% on Se, 13% on Pt, 13% on Re", "0.33: up, filled, 65% on Se, 30% on Pt", "1.33: up, empty, 56% on Se, 43% on Pt", "1.92: up, empty, 56% on Se, 32% on Pt, 13% on Re", "1.00: down, empty, 60% on Se, 35% on Pt, 5% on Re", "1.62: down, empty, 53% on Se, 31% on Pt, 16% on Re", "1.80 (×2): down, empty, 44% on Se, 29% on Re, 28% on Pt", "1.94: down, empty, 54% on Se, 36% on Pt, 10% on Re"], "r²SCAN+rVV10 with spin–orbit coupling": ["0.18 (×2): filled", "0.39 (×2): filled", "0.76 (×2): empty", "0.97 (×2): empty", "1.13 (×2): empty", "1.28 (×2): empty", "1.37 (×2): empty"]}, "charge_correction_eV": 0.71, "nearest_atoms": ["Re 0.00 -1.15 -0.19", "Se 0.00 -3.21 -1.45", "Se -1.83 -2.04 1.32", "Se 1.83 -2.04 1.32", "Se 1.84 0.09 -1.38", "Se -1.84 0.09 -1.38", "Pt 1.81 2.21 -0.08", "Pt -1.81 2.22 -0.08", "Se 0.00 3.29 -1.35", "Pt 1.84 -4.19 -0.04", "Pt -1.84 -4.19 -0.04", "Se -3.62 1.15 1.27", "Se 3.62 1.15 1.27", "Se -1.82 4.29 1.27", "Se 1.82 4.29 1.27", "Pt 3.67 -0.98 -0.03", "Pt -3.67 -0.98 -0.03"], "next_states_found": [{"higher_by_eV": {"HSE06": 0.09}, "net_spin_μB": 0, "structure": "One Re lies 0.37 Å along the normal and 0.62 Å sideways from a site of Pt, with 5 Se at 2.32, 2.45 (×2) and 2.47 (×2) Å and 2 Pt at 3.15 Å. A site of Se is empty, and around it Pt–Pt is 3.57 Å, against 3.69 Å in the perfect sheet. The two sites are 2.50 Å apart. Its moments are opposed (a broken-symmetry state), so this isn't a true gap between multiplets."}, {"higher_by_eV": {"HSE06": 0.27}, "net_spin_μB": 2, "structure": "One Re lies 0.31 Å along the normal and 0.41 Å sideways from a site of Pt, with 5 Se at 2.36, 2.46 (×2), 2.49 and 2.56 Å and 1 Pt at 3.23 Å. A site of Se is empty, and around it Pt–Pt is 3.59 Å, against 3.69 Å in the perfect sheet. The two sites are 2.50 Å apart."}]}, {"charge": 0, "method": "HSE06", "net_spin_μB": 3, "structure": "One Re lies 0.15 Å along the normal and 0.08 Å sideways from a site of Pt, with 5 Se at 2.44, 2.50 (×2) and 2.55 (×2) Å. A site of Se is empty, and around it Pt–Pt is 3.59 Å, against 3.69 Å in the perfect sheet. The two sites are 2.50 Å apart.", "largest_moments_μB": ["Re 2.31", "Se -0.25", "Se 0.24", "Pt 0.23", "Pt -0.22", "Se 0.06"], "Bader_charges_e": ["Re +1.03"], "one_electron_levels_in_the_gap_eV": {"HSE06": ["0.03: up, filled, 77% on Se, 13% on Pt, 11% on Re", "0.50: up, filled, 63% on Se, 32% on Pt, 5% on Re", "1.71: up, empty, 55% on Se, 39% on Pt, 6% on Re", "0.51: down, filled, 64% on Se, 32% on Pt", "1.57: down, empty, 52% on Se, 34% on Pt, 14% on Re", "1.82 (×2): down, empty, 44% on Se, 28% on Pt, 28% on Re", "1.93: down, empty, 53% on Se, 34% on Pt, 13% on Re"], "r²SCAN+rVV10 with spin–orbit coupling": ["0.01: filled", "0.06: filled", "0.36 (×2): filled", "0.96: empty", "1.16 (×2): empty", "1.22: empty", "1.33: empty"]}, "nearest_atoms": ["Re 0.00 -1.11 -0.20", "Se 0.01 -3.22 -1.42", "Se 1.84 -2.05 1.31", "Se -1.83 -2.05 1.31", "Se -1.85 0.06 -1.41", "Se 1.85 0.04 -1.43", "Pt 1.80 2.15 -0.11", "Pt -1.80 2.16 -0.10", "Se 0.00 3.23 -1.37", "Pt -1.83 -4.21 -0.03", "Pt 1.84 -4.21 -0.02", "Se 3.62 1.11 1.24", "Se 1.82 4.24 1.23", "Se -3.62 1.11 1.25", "Se -1.81 4.25 1.24", "Pt -3.67 -1.02 -0.04", "Pt 3.68 -1.02 -0.05"], "next_states_found": [{"higher_by_eV": {"HSE06": 0.2}, "net_spin_μB": 1, "structure": "One Re lies 0.15 Å along the normal and 0.11 Å sideways from a site of Pt, with 5 Se at 2.42, 2.50 (×2) and 2.55 (×2) Å. A site of Se is empty, and around it Pt–Pt is 3.68 Å, against 3.69 Å in the perfect sheet. The two sites are 2.50 Å apart. Its moments are opposed (a broken-symmetry state), so this isn't a true gap between multiplets."}, {"higher_by_eV": {"HSE06": 0.21}, "net_spin_μB": 5, "structure": "One Re lies 0.16 Å along the normal and 0.18 Å sideways from a site of Pt, with 5 Se at 2.41, 2.51 (×2) and 2.54 (×2) Å. A site of Se is empty, and around it Pt–Pt is 3.69 Å, against 3.69 Å in the perfect sheet. The two sites are 2.50 Å apart."}]}, {"charge": -1, "method": "HSE06", "net_spin_μB": 2, "structure": "One Re lies 0.06 Å along the normal and 0.15 Å sideways from a site of Pt, with 5 Se at 2.49 (×2), 2.52 and 2.58 (×2) Å. A site of Se is empty, and around it Pt–Pt is 3.62 Å, against 3.69 Å in the perfect sheet. The two sites are 2.50 Å apart.", "largest_moments_μB": ["Re 2.39", "Se -0.20", "Se -0.20", "Pt -0.18", "Pt -0.18"], "Bader_charges_e": ["Re +0.99"], "one_electron_levels_in_the_gap_eV": {"HSE06": ["0.79: up, filled, 59% on Se, 29% on Pt, 11% on Re", "0.42: down, filled, 67% on Se, 29% on Pt", "0.92: down, filled, 58% on Se, 34% on Pt, 9% on Re", "1.86: down, empty, 48% on Se, 30% on Pt, 23% on Re", "1.89: down, empty, 48% on Se, 32% on Pt, 19% on Re", "1.93: down, empty, 52% on Se, 32% on Pt, 16% on Re"], "r²SCAN+rVV10 with spin–orbit coupling": ["0.05: filled", "0.18: filled", "0.35: filled", "0.50: filled", "0.78: filled", "1.23: empty", "1.28: empty"]}, "charge_correction_eV": 0.75, "nearest_atoms": ["Re 0.00 -0.99 -0.11", "Se 0.00 -3.21 -1.31", "Se 1.84 -2.11 1.31", "Se -1.84 -2.11 1.31", "Se 1.89 -0.09 -1.46", "Se -1.89 -0.09 -1.46", "Pt -1.81 1.99 -0.14", "Pt 1.81 1.99 -0.14", "Se 0.00 3.07 -1.38", "Se -1.82 4.09 1.21", "Se 1.82 4.09 1.21", "Pt 1.83 -4.29 0.02", "Se 3.64 1.00 1.21", "Pt -1.83 -4.29 0.02", "Se -3.64 1.00 1.21", "Pt 3.69 -1.13 -0.06", "Pt -3.69 -1.13 -0.06"]}], "lowest_neutral_shapes_of_the_search": [{"method": "r²SCAN+rVV10, roughly, in the small cell", "above_the_lowest_eV": 0.0, "net_spin_μB": 3, "structure": "One Re lies 0.14 Å along the normal and 0.07 Å sideways from a site of Pt, with 5 Se at 2.44, 2.50 (×2) and 2.56 (×2) Å. A site of Se is empty, and around it Pt–Pt is 3.55 Å, against 3.68 Å in the perfect sheet. The two sites are 2.51 Å apart."}, {"method": "r²SCAN+rVV10, roughly, in the small cell", "above_the_lowest_eV": 0.35, "net_spin_μB": 1, "structure": "One Re lies 0.29 Å along the normal and 0.64 Å sideways from a site of Pt, with 5 Se at 2.32, 2.48 (×2) and 2.50 (×2) Å and 2 Pt at 3.10 and 3.12 Å. A site of Se is empty, and around it Pt–Pt is 3.54 Å, against 3.68 Å in the perfect sheet. The two sites are 2.51 Å apart."}, {"method": "r²SCAN+rVV10, roughly, in the small cell", "above_the_lowest_eV": 0.43, "net_spin_μB": 1, "structure": "One Re lies 0.30 Å along the normal and 0.37 Å sideways from a site of Pt, with 5 Se at 2.35, 2.46 (×2), 2.52 and 2.57 Å and 2 Pt at 3.32 and 3.41 Å. A site of Se is empty, and around it Pt–Pt is 3.55 Å, against 3.68 Å in the perfect sheet. The two sites are 2.51 Å apart."}], "run_times": ["r²SCAN+rVV10 single point in our DFT code (36 atoms): 16 s on 4 vCPUs (AMD EPYC).", "r²SCAN+rVV10 rough relaxations of the search, up to eight in turn, in our DFT code, 20 runs (35 atoms): 61 to 1,487 s each on 4 vCPUs (AMD EPYC 9755).", "relaxations with a learned potential, and not DFT (35 atoms): 2 s on one shared H100.", "r²SCAN+rVV10 single point in our DFT code, 7 runs (74 to 75 atoms): 33 to 220 s each on 16 vCPUs (AMD EPYC, AMD EPYC 9755).", "r²SCAN+rVV10 relaxation in our DFT code, 13 runs (74 atoms): 154 to 579 s each on 16 vCPUs (AMD EPYC 9755).", "HSE06 single point in our DFT code (75 atoms): 15 s on one H200.", "HSE06 relaxation in our DFT code, 12 runs (74 atoms): 12 to 49 s each on one H100.", "HSE06 search for a lower electronic state in our DFT code, 6 runs (74 atoms): 26 to 42 s each on one H100.", "r²SCAN+rVV10 search for a lower electronic state in our DFT code, 6 runs (74 atoms): 355 to 901 s each on 16 vCPUs (AMD EPYC 9755).", "screened hybrid single point in our DFT code (75 atoms): 23 s on one H200.", "screened hybrid single point with a search for a lower electronic state in our DFT code, 5 runs (74 atoms): 90 to 122 s each on one H100.", "rev-vdW-DF2 single point in our DFT code (75 atoms): 21 s on 16 vCPUs (AMD EPYC).", "rev-vdW-DF2 relaxation with a search for a lower electronic state in our DFT code, 5 runs (74 atoms): 92 to 311 s each on 16 vCPUs (AMD EPYC 9755).", "r²SCAN+rVV10 spin–orbit single point in our DFT code (75 atoms): 12 s on one H100.", "r²SCAN+rVV10 spin–orbit single point with a search for a lower electronic state in our DFT code, 5 runs (74 atoms): 19 to 40 s each on one H100.", "r²SCAN+rVV10 single point in our DFT code (192 atoms): 16 s on one H200.", "r²SCAN+rVV10 relaxation in our DFT code, 5 runs (191 atoms): 23 to 53 s each on one H100."]}